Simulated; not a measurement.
{"film": "CuAl2", "face": "θ-CuAl₂(001)", "precursor": "Cu(hfac)(vtms)", "co_reactants": ["Al(CH3)3", "H2"], "abbreviations": {"vtms": "vinyltrimethylsilane, SiC5H12", "Hhfac": "hexafluoroacetylacetone (enol), C5H2O2F6", "hfac": "hexafluoroacetylacetonate, C5HO2F6"}, "about": "A calculated cycle of thermal atomic layer deposition (ALD), in growth on one face of the film itself, so it says nothing of nucleation on another material. Its values are calculated, and use a measurement only where they say so. The precursor and the process may never have been tried, and volatility wasn't calculated. * marks an adsorbed species, (g) a gas and (s) a solid. Formulas show which atoms are joined, and no multiple bonds.", "caveat": "In rev-vdW-DF2's tests of this slab with Cl, CO and an adatom, a finer k-mesh than the energies' moved an energy of adsorption by up to 0.07 eV (5.8%), a wider cell (where the site was the same) by 0.02 eV (1.8%), and more held layers by 0.10 eV (8.0%), where the percentages are of those energies' mean size. The film is taken to be this form of the crystal, though it may grow in another, or be amorphous.", "series": ["Thermal ALD on θ-CuAl₂(001) with Al(CH3)3 and then H2, in which the metal's precursor changes", "Thermal ALD on θ-CuAl₂(001) from Cu(hfac)(vtms), in which the co-reactant changes", "Thermal ALD from Cu(hfac)(vtms) and Al(CH3)3 and then H2, in which the film or its face changes"], "conditions": "Cu(hfac)(vtms) at 10 Pa for 2 s, then Al(CH3)3 at 100 Pa for 10 s, then H2 at 100 Pa for 10 s, each followed by 5 s in vacuum. Single Al(CH3)3 units are in equilibrium with larger molecules, which are taken to land as such units with no barrier.", "method": {"slab": "The slab was cut from the crystal at rev-vdW-DF2's lattice (a = 6.044, c = 4.870 Å), and is 7.1 Å thick, with its lowest 55% of atoms held and Al outermost. In rev-vdW-DF2 it had the lowest surface energy of 29 endings of 9 low-index faces that aren't polar, each in its smallest cell, at chemical potentials midway between those of the film's equilibria with its two neighbouring solids.", "dft": "Plane-wave PAW DFT in our DFT code. Each adsorbed fragment and each step was calculated alone on a slab about 11 to 14 Å wide. Learned potentials proposed poses and paths, and rev-vdW-DF2 gave the structures and the adsorbates' harmonic vibrations. r²SCAN+rVV10, optB88-vdW and RPBE are single points on those. optB88-vdW is close kin to rev-vdW-DF2, so their agreement shows little. RPBE has no dispersion, and can leave a molecule unbound on those structures, which acts as a false barrier to its landing, so its kinetics means little for bulky precursors.", "network": "The steps were listed by rule: the loss of each ligand, the scissions of small fragments, chosen transfers of H and of ligands, and the ways to volatile products. A step outside that list may be faster. A metal complex or silane that any of our cycles doses is taken only in the pose in which it lands, even where a step makes it on the face. Some have a form that is lower by 0.2 to about 2 eV, so such a step can be far too slow. A larger ligand breaks down only by the one or two routes that a rough search with the learned potential PET-MAD found easiest, and takes H in one order. That choice matters: for one Ru precursor, adding other cycles' carbon fragments cut the growth 7 to 600 times, and the precursor's own deposition thousands of times. The co-reactant by itself runs on all this cycle's steps, which depend on the precursor's ligands, so its own deposit, and whether growth counts as self-limited, can differ greatly between cycles on one face.", "rates": "Harmonic transition-state theory, on the adsorbates' own modes less a saddle's lowest, with those under 50 cm⁻¹ raised to that, and ideal gases with their full entropy. There's no tunnelling, and equivalent paths count once. Diffusion and a molecule's landing in its adsorbed state are assumed to have no barrier. An atom joins or leaves a solid, with no barrier, as a bare adatom. On a flat face a lone one usually lies well above the solid, so the last ligand may leave more easily at a real step or island. A metal atom can also do so with one of the face's O, as at a kink, and in a further run with one halogen. Either can give etching, which may or may not be real. Where DFT's layers of a compound film's own elements, or of Al or Zn, gather into islands, atoms also pass straight between those and the solids, which can speed etching as well as growth, though a step's values are a lone adatom's. Other atoms first have to leave theirs.", "simulation": "Our own mean-field rate equations, with 15 sites a nm² and nothing fitted to measurements, ran from the clean face for up to 100 cycles. Residues can go on building up for thousands, so even a growth that isn't marked as still changing may later fall, or stop. By-products never return, one with a metal, Si or B but no C or H leaves no faster than its vapour pressure in that functional allows (where it isn't also a reactant, and the calculated solids and 100 Pa of O2 can make it up; RPBE's is often many powers of ten above the others', and can give false etching), and the face keeps its structure. In a cycle, residues stay on top and block the face, and a solid that their chemical potentials favour is only noted. The precursor was also run by itself, on the steps that all its cycles on this face share, and once more with its metal's carbides, nitrides, oxides and phosphides free to grow and one atomic layer of the film within reach. Any carbon of its own can also become graphite, with no barrier, in a third such run, and in no other. In those three its own O, and its N except on a nitride, are crowded as its other fragments are. No other solid has a surface of its own, so the model can miss the growth of an oxide that ends a real window. The cycles ended sooner only where they repeated exactly, or were very slow to integrate. Any others are marked as still changing if their deposit varied by over 5% plus 0.005 atoms a nm² in the last 30, unless they swing. A swing's mean can depend on the time steps. The metal and each calculated compound of the film's two elements can grow, with no barrier to nucleation or to mixing, though a bare metal atom reaches a compound only through its pure solid, and one atomic layer of the earlier film can react in each cycle, or in the whole of a reactant's run by itself. Many windows rest on that depth. Bare foreign adatoms that are under 1e-20 a site name no solid, unless the face also holds islands of them, or bare carbon chains.", "crowding": "A fragment's binding weakens as in DFT's layers of it, or of one with the same two or more atoms other than H, and steeply beyond the densest, which a small cell can make too sharp for a large ligand. Any other, and NH3, is raised by the layer's spreading pressure times its van der Waals footprint, and if it's volatile by at most its binding. Any attraction in DFT's layers is left out, unless single atoms gather into islands. A gas with a calculated vapour pressure counts as volatile above 1e-4 Pa, a sharp switch that can itself start or stop the growth. Only this cycle's own layers lend their curves, so another cycle on this face may crowd the same fragment differently. A molecule that may lie on top of the layer takes almost no room, so one that evaporates slowly can pile up past a layer. A metal complex's saddle is raised as its reactants are, and any other by the mean of its two sides. There are no hydrogen bonds between unlike species, so NH3 and H2O are hindered too much. In 5678 of our rev-vdW-DF2 calculations of a fragment or a saddle in a layer of another, made after this rule was chosen, the mean rise was 0.52 eV, and 0.80 eV by this rule, whose mean error was 0.50 eV (77% of the rises' mean size). 40% of those layers were of O, CO, Cl or F, and 75% on pure metals. A full layer can jam, since a step's products need their whole size in it, which can give a false lack of growth. Growth can be very sensitive to those sizes: making one residue 7% smaller cut one cycle's a hundredfold, and giving fragments that differ only in H their own sizes, in place of one, moved some onsets by over 200 K, in several functionals alike. The model also assumes that H crowds only H, that bare metal atoms crowd only each other, that a co-reactant's own O, N, halogen, Si, B, Al or Zn species crowd only each other (but for O beside a halide or oxide precursor), and that all the rest crowd each other. In DFT's layers those groups do crowd each other. The assumption stands in for a real layer's defects and for reactions on top of it, so the groups' amounts can add up to more than a real face holds. One further run has a single group. Where a layer was calculated in two cells, and its lone fragment binds more strongly in the wider one than in the narrower, that gain is left out, as is any smaller repulsion."}, "checks_against_measurements": ["This model missed our pass mark against published processes (70% of each outcome right, and temperatures within 50 K, better than guessing their median and 75% in order). So did an earlier version, whose cases guided its changes. It ran at its own doses, on flat faces, and is fitted to no case, but wasn't built blind to any. Growth counted, self-limited or not, at any temperature that the paper tried, unless one foreign solid stayed favoured. The figures are rev-vdW-DF2's. Its new cases are too few for a pass. Of 6 processes that grew the metal, it grew it in 3, but all of those are just old cases with one more dose. In 6 that grew an oxide or a nitride, it grew no metal, but nothing else either. For 7 precursors, its temperatures of decomposition were a mean 219 K from the published ones (42% of the absolute temperature; +162 K with its sign), or 120 K (23%; +40 K) if their carbon can become graphite, against 85 K for guessing their median. Many of the published ones are only upper bounds, and one is disputed. On the old cases, which are no test of the changes, it grew the metal in 19 of the 24 that did (RPBE in 4, and rev-vdW-DF2 in 2 if every adsorbate crowds every other), and wrongly in 3 of the 11 that didn't. It was off by 78 K (16%; +58 K) in 18 lowest reported temperatures of growth, against 47 K for guessing, and by 267 K (50%; +255 K) in 8 of decomposition, or 126 K (24%; +37 K) with graphite, against 86 K. Temperatures outside 50 to 650 °C count as those ends, and without graphite 9 of the 15 precursors didn't decompose below 650 °C. Most of the processes that grew the metal burn the ligands of Ru, Rh or Ir, and none confirms the model's growth from a chloride, or of a silicide or an aluminide.", "Against the tabulated enthalpies of 26 whole reactions of 12 precursors (halides, carbonyls and RuO₄), for each molecule of precursor, the mean absolute error was 1.57 eV (47% of the mean size) in rev-vdW-DF2, 1.59 (47%) in r²SCAN+rVV10, 1.94 (57%) in optB88-vdW and 1.76 (52%) in RPBE. Every one was too far uphill in every method, so the methods' spread doesn't show this error. VASP repeated three of them in all but RPBE, and was a further 0.05 to 0.36 eV uphill (2% to 13% of the error). In rev-vdW-DF2, 93 differences between them of over 0.3 eV (5.1 on average) were 15% off, and 95% had the right sign. So rev-vdW-DF2 missed our pass mark (0.5 eV and 15%). For 3 that burn two precursors' ligands, the mean absolute error was 5.53 eV (8.9% of the mean size) in rev-vdW-DF2, 4.46 (7.1%) in r²SCAN+rVV10, 5.67 (9.1%) in optB88-vdW and 4.88 (7.8%) in RPBE. So rev-vdW-DF2 missed our pass mark (the same).", "Against 15 barriers of small molecules on Ru, Rh, Ir and NiAl, derived from measurements (three are those of functionals that match molecular beams, one of them RPBE), the mean absolute error was 0.41 eV (46% of the mean size) in rev-vdW-DF2, 0.50 (55%) in r²SCAN+rVV10, 0.35 (39%) in optB88-vdW and 0.16 (18%) in RPBE. On average rev-vdW-DF2 put the 7 from the gas 0.56 eV (77%) too low, the 5 splittings on the surface 0.29 eV (31%) too low and the 3 recombinations 0.28 eV (22%) too high. In rev-vdW-DF2, 29 differences between them of over 0.2 eV (0.87 on average) were 58% off, and 86% had the right sign. So rev-vdW-DF2 missed our pass mark (0.2 eV and 25%, with differences under 50% off and 85% right in sign). RPBE met it. Trends between faces are barely tested. No measured case had a halogen, a precursor or a large ligand, or was on Mo or a silicide.", "Against 9 binding energies of H, O and small molecules on Ru, Rh and Ir, derived from measurements, the mean absolute error was 0.33 eV (29% of the mean size) in rev-vdW-DF2, 0.49 (43%) in r²SCAN+rVV10, 0.33 (29%) in optB88-vdW and 0.29 (25%) in RPBE. In rev-vdW-DF2, all of them were too strong. RPBE's error is mostly that of NH₃ and two alkanes, which it binds too weakly or not at all. In rev-vdW-DF2, 7 differences between them of over 0.2 eV (0.61 on average) were 25% off, and 100% had the right sign. So rev-vdW-DF2 missed our pass mark (0.2 eV and 25%, with differences under 50% off and 85% right in sign). Trends between faces are barely tested. No measured case had a halogen, a precursor or a large ligand, or was on Mo or a compound."], "this_network": {"fragments": 96, "steps": {"with a saddle": 129, "with an estimated top": 3, "dropped, since a fragment of theirs falls apart by itself": 2}, "layers": 17}, "how_steps_are_given": "All are for the bare face, and count from reactants that lie apart, so crowding changes them. A rate is the constant times each reactant's coverage, and a landing's is for one site at its dose's pressure. The bonds and the prefactor are rev-vdW-DF2's, and the prefactor goes with the electronic barrier at 300 °C. The lists of fastest steps rank only scissions, chosen transfers and desorption, and not additions or most other reverse steps, which may be faster.", "cycle": {"simulation": "rev-vdW-DF2's at 400 °C", "outcome": "the cycles deposit an excess of the co-reactant's metal, with solid Al2O3 favoured", "route": "A closed route for one unit of film, which doesn't run at any useful rate. It's pieced together from the commonest steps in any of that simulation's cycles, with a preference for taking up a co-reactant and for ordinary by-products. On balance this route takes up no H2.", "net": {"reaction": "Cu(hfac)(vtms)(g) + 3 Al(CH3)3(g) → CuAl2(s) + Al(hfac)(CH3)2(g) + vtms(g) + 7/3 CH3CCH(g) + 35/6 H2(g)", "electronic energy, and free energy at 200, 300 and 400 °C with each gas at 1 bar, in eV": {"rev-vdW-DF2": [4.14, -0.01, -0.67, -1.34], "r²SCAN+rVV10": [4.78, 0.64, -0.02, -0.69], "optB88-vdW": [4.35, 0.21, -0.45, -1.12], "RPBE": [4.41, 0.27, -0.39, -1.06]}, "agreement": "The functionals agree on the sign at 300 °C, where they differ by up to 0.65 eV, or 170% of its mean size.", "by_other_methods": {"about": "Enthalpy at 298 K, partly from measurement. The gases and the solid's free atoms are in each method, in Gaussians, with rev-vdW-DF2's vibrations. The atoms condense by their elements' measured enthalpies of sublimation (CRC Handbook, 2000), and a compound forms from its elements in rev-vdW-DF2. It has no spin–orbit coupling, whose lowering of a heavy atom would put deposition further downhill. No rate or simulation uses it. Against the tabulated enthalpies of 12 reductions of gaseous halides and oxides by H₂, the mean absolute error was 0.46 eV (20% of the mean size) in ωB97M-V, 0.55 (23%) in ωB97M(2) and 0.35 (15%) in CCSD(T). So ωB97M-V missed our pass mark (0.5 eV and 15%). On the 26 reactions by which the slabs' methods were checked, the mean absolute error was 0.72 eV (21% of the mean size) in ωB97M-V, 0.85 (25%) in ωB97M(2) and 0.32 (9.4%) in CCSD(T). On the 3 that burn ligands, the mean absolute error was 1.68 eV (2.7% of the mean size) in ωB97M-V, 1.68 (2.7%) in ωB97M(2) and 0.32 (2.1%) in CCSD(T) (on the 1 that gave a value). No scored case had Rh or Ir.", "enthalpy_at_25_°C_eV": {"CCSD(T)": 3.76, "ωB97M-V": 3.87, "ωB97M(2)": 4.06}}}, "doses": [{"dose": "Cu(hfac)(vtms)", "sum": "3 Al(s) + Cu(hfac)(vtms)(g) → CuAl2(s) + Al(hfac)* + vtms(g)", "steps": [{"step": "Cu(hfac)(vtms)(g) → Cu(hfac)(vtms)*", "rev-vdW-DF2": [-3.35, 0.0, 3.6, 3.6, 3.5], "r²SCAN+rVV10": [-3.55, 0.0, 3.6, 3.6, 3.5], "optB88-vdW": [-3.68, 0.0, 3.6, 3.6, 3.5], "RPBE": [-1.24, 0.0, 3.6, 3.6, 3.5]}, {"step": "Cu(hfac)(vtms)* → Cu(vtms)* + hfac*, with no saddle by assumption", "note": "Many starts of Cu(hfac)(vtms)* fell apart as they relaxed on the learned potential PET-MAD, so the simulation lets it split and rejoin with no saddle, beside any path that has one. DFT didn't test that.", "reaction_energy_eV": {"rev-vdW-DF2": -1.07, "r²SCAN+rVV10": -1.0, "optB88-vdW": -1.06, "RPBE": -1.0}}, {"step": "Cu(vtms)* → Cu* + vtms*", "rev-vdW-DF2": [-0.2, 0.31, 8.6, 9.1, 9.5], "r²SCAN+rVV10": [-0.37, 0.39, 7.8, 8.5, 8.9], "optB88-vdW": [-0.3, 0.18, 10.0, 10.3, 10.5], "RPBE": [-0.02, 0.56, 6.0, 6.9, 7.6], "bonds_at_the_saddle": "Cu–C 2.76 Å", "log10_prefactor": 11.9}, {"step": "vtms* → vtms(g)", "rev-vdW-DF2": [1.48, 1.48, 2.8, 5.5, 7.3], "r²SCAN+rVV10": [1.71, 1.71, 0.4, 3.5, 5.6], "optB88-vdW": [1.58, 1.58, 1.7, 4.6, 6.5], "RPBE": [0.54, 0.54, 12.9, 13.1, 13.1], "log10_prefactor": 18.5}, {"step": "Al(s) → Al*", "times": "3", "reaction_energy_eV": {"rev-vdW-DF2": 0.06, "r²SCAN+rVV10": 0.16, "optB88-vdW": 0.0, "RPBE": 0.04}}, {"step": "Al* + hfac* → Al(hfac)*", "rev-vdW-DF2": [0.67, 0.75, 4.9, 6.4, 7.5], "r²SCAN+rVV10": [0.45, 0.75, 4.9, 6.4, 7.5], "optB88-vdW": [0.78, 0.83, 4.1, 5.7, 6.9], "RPBE": [0.7, 0.77, 4.8, 6.3, 7.3], "bonds_at_the_saddle": "Al–O 2.70 Å", "log10_prefactor": 13.0}, {"step": "Cu* → Cu(s)", "reaction_energy_eV": {"rev-vdW-DF2": -0.4, "r²SCAN+rVV10": -0.4, "optB88-vdW": -0.36, "RPBE": -0.32}}, {"step": "3 Cu(s) + Al* → Cu3Al(s)", "times": "1/3", "reaction_energy_eV": {"rev-vdW-DF2": -0.82, "r²SCAN+rVV10": -0.97, "optB88-vdW": -0.73, "RPBE": -0.79}}, {"step": "2/7 Cu3Al(s) + Al* → 3/7 Cu2Al3(s)", "times": "7/6", "reaction_energy_eV": {"rev-vdW-DF2": -0.21, "r²SCAN+rVV10": -0.33, "optB88-vdW": -0.18, "RPBE": -0.16}}, {"step": "Cu2Al3(s) + Al* → 2 CuAl2(s)", "times": "1/2", "reaction_energy_eV": {"rev-vdW-DF2": -0.22, "r²SCAN+rVV10": -0.17, "optB88-vdW": -0.11, "RPBE": -0.2}}]}, {"dose": "Al(CH3)3", "sum": "Al(hfac)* + 3 Al(CH3)3(g) → 3 Al(s) + Al(hfac)(CH3)2(g) + 7/5 CCCHCC* + 49/5 H2(g)", "steps": [{"step": "Al(CH3)3(g) → Al(CH3)3*", "times": "3", "rev-vdW-DF2": [-0.98, 0.0, 5.0, 4.9, 4.9], "r²SCAN+rVV10": [-1.14, 0.0, 5.0, 4.9, 4.9], "optB88-vdW": [-1.03, 0.0, 5.0, 4.9, 4.9], "RPBE": [-0.21, 0.0, 2.3, 2.1, 2.0]}, {"step": "Al(CH3)3* → Al(CH3)2* + CH3*", "times": "3", "rev-vdW-DF2": [-0.06, 0.16, 9.7, 10.0, 10.2], "r²SCAN+rVV10": [-0.05, 0.1, 10.4, 10.6, 10.7], "optB88-vdW": [-0.02, 0.23, 9.0, 9.4, 9.7], "RPBE": [-0.09, 0.29, 8.4, 8.9, 9.3], "bonds_at_the_saddle": "Al–C 2.66 Å", "log10_prefactor": 11.5}, {"step": "Al(CH3)2* → Al(CH3)* + CH3*", "times": "3", "rev-vdW-DF2": [-0.16, 0.08, 12.0, 12.1, 12.2], "r²SCAN+rVV10": [-0.07, 0.15, 11.3, 11.6, 11.8], "optB88-vdW": [-0.19, 0.06, 12.2, 12.3, 12.4], "RPBE": [-0.34, 0.05, 12.3, 12.4, 12.5], "bonds_at_the_saddle": "Al–C 2.68 Å", "log10_prefactor": 12.8}, {"step": "Al(CH3)* → Al* + CH3*", "times": "3", "rev-vdW-DF2": [-0.18, 0.32, 8.5, 9.1, 9.4], "r²SCAN+rVV10": [-0.04, 0.44, 7.2, 8.0, 8.5], "optB88-vdW": [-0.23, 0.31, 8.6, 9.1, 9.5], "RPBE": [-0.16, 0.45, 7.1, 7.9, 8.5], "bonds_at_the_saddle": "Al–C 2.38 Å", "log10_prefactor": 11.9}, {"step": "Al(hfac)* + CH3* → Al(hfac)(CH3)*", "rev-vdW-DF2": [-0.93, 5.8, 6.9, 7.6], "r²SCAN+rVV10": [-0.92, 0.46, 7.2, 8.0, 8.6], "optB88-vdW": [-1.05, 0.61, 5.5, 6.6, 7.4], "RPBE": [-0.88, 0.56, 6.1, 7.1, 7.8], "bonds_at_the_saddle": "Al–C 2.51 Å", "log10_prefactor": 12.0}, {"step": "Al(hfac)(CH3)* + CH3* → Al(hfac)(CH3)2*", "rev-vdW-DF2": [0.25, 0.74, 3.1, 4.6, 5.6], "r²SCAN+rVV10": [0.23, 0.53, 5.4, 6.4, 7.2], "optB88-vdW": [0.3, 0.86, 1.9, 3.6, 4.7], "RPBE": [0.34, 1.0, 0.4, 2.3, 3.7], "bonds_at_the_saddle": "Al–C 2.74 Å", "log10_prefactor": 11.1}, {"step": "Al(hfac)(CH3)2* → Al(hfac)(CH3)2(g)", "rev-vdW-DF2": [2.5, 2.5, -6.1, -1.5, 1.7], "r²SCAN+rVV10": [2.61, 2.61, -7.3, -2.5, 0.8], "optB88-vdW": [2.75, 2.75, -8.8, -3.8, -0.2], "RPBE": [0.61, 0.61, 13.0, 13.1, 13.1], "log10_prefactor": 20.4}, {"step": "CH3* → CH2* + H*", "times": "7", "rev-vdW-DF2": [-0.02, 1.47, -2.2, 0.3, 2.0], "r²SCAN+rVV10": [-0.15, 1.42, -1.6, 0.7, 2.4], "optB88-vdW": [-0.06, 1.52, -2.7, -0.1, 1.7], "RPBE": [0.11, 1.64, -4.0, -1.2, 0.8], "bonds_at_the_saddle": "C–H 1.74 Å", "log10_prefactor": 13.2}, {"step": "CH2* → CH* + H*", "times": "7", "rev-vdW-DF2": [0.39, 1.38, 0.3, 2.6, 4.2], "r²SCAN+rVV10": [0.57, 1.6, -2.0, 0.7, 2.6], "optB88-vdW": [0.3, 1.38, 0.3, 2.6, 4.2], "RPBE": [0.38, 1.42, -0.2, 2.2, 3.9], "bonds_at_the_saddle": "C–H 1.60 Å", "log10_prefactor": 14.7}, {"step": "CH* → C* + H*", "times": "14/5", "rev-vdW-DF2": [1.11, 2.21, -8.6, -4.7, -2.0], "r²SCAN+rVV10": [1.32, 2.46, -11.2, -6.9, -3.9], "optB88-vdW": [1.06, 2.19, -8.4, -4.6, -1.9], "RPBE": [1.08, 2.26, -9.1, -5.2, -2.4], "bonds_at_the_saddle": "C–H 1.74 Å", "log10_prefactor": 14.7}, {"step": "CH* + C* → CHC*", "times": "14/5", "rev-vdW-DF2": [0.58, 1.51, -2.7, 0.1, 2.0], "r²SCAN+rVV10": [0.64, 1.53, -3.0, -0.2, 1.8], "optB88-vdW": [0.64, 1.6, -3.7, -0.7, 1.3], "RPBE": [0.66, 1.59, -3.6, -0.7, 1.4], "bonds_at_the_saddle": "C–C 2.09 Å", "log10_prefactor": 13.3}, {"step": "CHC* → C2* + H*", "times": "14/5", "rev-vdW-DF2": [0.29, 0.87, 5.2, 6.6, 7.7], "r²SCAN+rVV10": [0.36, 0.84, 5.5, 6.9, 7.9], "optB88-vdW": [0.25, 0.78, 6.1, 7.4, 8.3], "RPBE": [0.44, 0.94, 4.5, 6.0, 7.1], "bonds_at_the_saddle": "C–H 1.76 Å", "log10_prefactor": 14.3}, {"step": "C2* + CH* → CHCC*", "times": "7/5", "rev-vdW-DF2": [0.11, 1.4, -1.7, 0.9, 2.8], "r²SCAN+rVV10": [0.08, 1.34, -1.1, 1.4, 3.2], "optB88-vdW": [0.11, 1.47, -2.4, 0.3, 2.2], "RPBE": [-0.03, 1.47, -2.4, 0.3, 2.2], "bonds_at_the_saddle": "C–C 2.05 Å", "log10_prefactor": 13.2}, {"step": "CHCC* + C2* → CCCHCC*", "times": "7/5", "rev-vdW-DF2": [0.0, 0.73, 5.2, 6.6, 7.5], "r²SCAN+rVV10": [-0.17, 0.61, 6.5, 7.7, 8.5], "optB88-vdW": [0.15, 0.82, 4.2, 5.8, 6.9], "RPBE": [-0.15, 0.87, 3.7, 5.3, 6.5], "bonds_at_the_saddle": "C–C 2.37 Å", "log10_prefactor": 13.0}, {"step": "2 H* → H2*", "times": "49/5", "rev-vdW-DF2": [0.13, 0.76, 5.3, 6.6, 7.6], "r²SCAN+rVV10": [0.1, 0.66, 6.5, 7.6, 8.4], "optB88-vdW": [0.22, 0.9, 3.9, 5.5, 6.6], "RPBE": [0.07, 0.81, 4.8, 6.2, 7.2], "bonds_at_the_saddle": "H–H 1.10 Å", "log10_prefactor": 13.3}, {"step": "H2* → H2(g)", "times": "49/5", "rev-vdW-DF2": [0.05, 0.05, 11.3, 11.2, 11.2], "r²SCAN+rVV10": [0.05, 0.05, 11.3, 11.3, 11.2], "optB88-vdW": [0.06, 0.06, 11.2, 11.1, 11.1], "RPBE": [-0.01, 0.0, 12.0, 11.8, 11.6], "log10_prefactor": 11.7}, {"step": "Al* → Al(s)", "times": "3", "reaction_energy_eV": {"rev-vdW-DF2": -0.06, "r²SCAN+rVV10": -0.16, "optB88-vdW": 0.0, "RPBE": -0.04}}]}, {"dose": "H2", "sum": "7/5 CCCHCC* + 3.967 H2(g) → 7/3 CH3CCH(g)", "steps": [{"step": "CCCHCC* → CHCC* + C2*", "times": "7/5", "rev-vdW-DF2": [0.0, 0.74, 4.8, 6.0, 7.0], "r²SCAN+rVV10": [0.17, 0.77, 4.4, 5.7, 6.7], "optB88-vdW": [-0.15, 0.67, 5.5, 6.6, 7.4], "RPBE": [0.15, 1.02, 1.8, 3.6, 4.9], "bonds_at_the_saddle": "C–C 2.37 Å", "log10_prefactor": 12.5}, {"step": "H2(g) → H2*", "times": "3.967", "rev-vdW-DF2": [-0.05, 0.0, 5.8, 5.7, 5.7], "r²SCAN+rVV10": [-0.05, 0.0, 5.8, 5.7, 5.7], "optB88-vdW": [-0.06, 0.0, 5.8, 5.7, 5.7], "RPBE": [0.01, 0.01, 5.8, 5.7, 5.7]}, {"step": "H2* → 2 H*", "times": "3.967", "rev-vdW-DF2": [-0.13, 0.63, 3.9, 4.9, 5.5], "r²SCAN+rVV10": [-0.1, 0.56, 4.7, 5.5, 6.0], "optB88-vdW": [-0.22, 0.68, 3.5, 4.5, 5.2], "RPBE": [-0.07, 0.73, 2.8, 4.0, 4.7], "bonds_at_the_saddle": "H–H 1.10 Å", "log10_prefactor": 10.4}, {"step": "C2* + H* → CHC*", "times": "7/15", "rev-vdW-DF2": [-0.29, 0.58, 7.1, 8.2, 8.9], "r²SCAN+rVV10": [-0.36, 0.48, 8.1, 9.0, 9.7], "optB88-vdW": [-0.25, 0.53, 7.6, 8.6, 9.3], "RPBE": [-0.44, 0.5, 7.9, 8.8, 9.5], "bonds_at_the_saddle": "C–H 1.76 Å", "log10_prefactor": 13.3}, {"step": "CHC* → CH* + C*", "times": "7/15", "rev-vdW-DF2": [-0.58, 0.93, 3.5, 5.2, 6.4], "r²SCAN+rVV10": [-0.64, 0.9, 3.9, 5.5, 6.7], "optB88-vdW": [-0.64, 0.95, 3.3, 5.0, 6.2], "RPBE": [-0.66, 0.93, 3.5, 5.2, 6.4], "bonds_at_the_saddle": "C–C 2.09 Å", "log10_prefactor": 13.4}, {"step": "C* + H* → CH*", "times": "7/15", "rev-vdW-DF2": [-1.11, 1.1, 1.9, 3.8, 5.2], "r²SCAN+rVV10": [-1.32, 1.13, 1.5, 3.5, 4.9], "optB88-vdW": [-1.06, 1.13, 1.5, 3.5, 4.9], "RPBE": [-1.08, 1.18, 0.9, 3.1, 4.6], "bonds_at_the_saddle": "C–H 1.74 Å", "log10_prefactor": 13.5}, {"step": "C2* + CH* → CHCC*", "times": "14/15", "values": "as above"}, {"step": "CHCC* + H* → CH2CC*", "times": "7/3", "rev-vdW-DF2": [-0.61, 0.93, 3.8, 5.5, 6.6], "r²SCAN+rVV10": [-0.6, 0.99, 3.2, 5.0, 6.2], "optB88-vdW": [-0.54, 1.08, 2.2, 4.2, 5.5], "RPBE": [-0.56, 0.95, 3.6, 5.3, 6.5], "bonds_at_the_saddle": "C–H 1.60 Å", "log10_prefactor": 13.7}, {"step": "CH2CC* + H* → CH3CC*", "times": "7/3", "rev-vdW-DF2": [-0.04, 1.12, 2.3, 4.4, 5.8], "r²SCAN+rVV10": [-0.1, 1.1, 2.5, 4.5, 6.0], "optB88-vdW": [0.08, 1.25, 0.9, 3.2, 4.8], "RPBE": [-0.15, 0.98, 3.9, 5.6, 6.9], "bonds_at_the_saddle": "C–H 1.60 Å", "log10_prefactor": 14.2}, {"step": "CH3CC* + H* → CH3CCH*", "times": "7/3", "rev-vdW-DF2": [-0.93, 0.63, 7.0, 8.2, 9.0], "r²SCAN+rVV10": [-1.17, 0.56, 7.8, 8.8, 9.5], "optB88-vdW": [-0.83, 0.7, 6.3, 7.5, 8.4], "RPBE": [-0.95, 0.68, 6.6, 7.8, 8.6], "bonds_at_the_saddle": "C–H 1.87 Å", "log10_prefactor": 13.7}, {"step": "CH3CCH* → CH3CCH(g)", "times": "7/3", "rev-vdW-DF2": [2.21, 2.21, -5.9, -1.9, 0.8], "r²SCAN+rVV10": [2.45, 2.45, -8.5, -4.1, -1.0], "optB88-vdW": [2.25, 2.25, -6.3, -2.3, 0.6], "RPBE": [1.58, 1.58, 0.8, 3.6, 5.5], "log10_prefactor": 17.5}]}]}, "competing_reactions": {"fastest_steps_of_each_reactant_and_ligand": {"Cu(hfac)(vtms)*": [{"step": "Cu(hfac)(vtms)* → Cu(vtms)* + hfac*, with no saddle by assumption", "values": "as above"}, {"step": "Cu(hfac)(vtms)* → Cu(vtms)* + hfac*", "rev-vdW-DF2": [-1.07, 0.12, 11.5, 11.7, 11.9], "r²SCAN+rVV10": [-1.0, 0.23, 10.3, 10.7, 11.1], "optB88-vdW": [-1.06, 0.09, 11.9, 12.0, 12.2], "RPBE": [-1.0, 0.09, 11.9, 12.0, 12.1], "bonds_at_the_saddle": "Cu–O 2.53 Å", "log10_prefactor": 12.8}, {"step": "Cu(hfac)(vtms)* + H* → Cu(vtms)* + Hhfac*", "note": "Its top isn't a converged saddle, but is held where a learned potential's was.", "rev-vdW-DF2": [-0.47, 0.81, 4.8, 6.2, 7.2], "r²SCAN+rVV10": [-0.58, 0.81, 4.8, 6.2, 7.2], "optB88-vdW": [-0.3, 0.98, 3.0, 4.8, 6.0], "RPBE": [-0.43, 0.98, 3.0, 4.8, 6.0], "log10_prefactor": 13.3}, {"step": "Cu(hfac)(vtms)* → Cu(hfac)(vtms)(g)", "rev-vdW-DF2": [3.35, 3.35, -16.0, -9.8, -5.5], "r²SCAN+rVV10": [3.55, 3.55, -18.1, -11.6, -7.0], "optB88-vdW": [3.68, 3.68, -19.5, -12.7, -8.0], "RPBE": [1.24, 1.24, 6.6, 8.8, 10.3], "log10_prefactor": 19.7}], "Al(CH3)3*": [{"step": "Al(CH3)3* → Al(CH3)2* + CH3*", "values": "as above"}, {"step": "Al(CH3)3* → Al(CH3)3(g)", "rev-vdW-DF2": [0.98, 0.98, 7.4, 9.1, 10.2], "r²SCAN+rVV10": [1.14, 1.14, 5.8, 7.7, 9.1], "optB88-vdW": [1.03, 1.03, 6.9, 8.7, 9.9], "RPBE": [0.21, 0.21, 13.0, 13.1, 13.1], "log10_prefactor": 17.7}], "H2*": [{"step": "H2* → H2(g)", "values": "as above"}, {"step": "H2* → 2 H*", "values": "as above"}], "vtms*": [{"step": "vtms* → vtms(g)", "values": "as above"}, {"step": "vtms* → Si(CH3)3* + CH2CH*", "rev-vdW-DF2": [-0.05, 1.16, 0.1, 2.2, 3.7], "r²SCAN+rVV10": [0.11, 1.3, -1.4, 1.0, 2.7], "optB88-vdW": [-0.07, 1.2, -0.3, 1.9, 3.4], "RPBE": [-0.09, 1.34, -1.7, 0.7, 2.4], "bonds_at_the_saddle": "C–Si 2.60 Å", "log10_prefactor": 12.5}, {"step": "vtms* → Si(CH3)2(CHCH2)* + CH3*", "rev-vdW-DF2": [0.14, 1.68, -4.9, -1.9, 0.3], "r²SCAN+rVV10": [0.3, 1.94, -7.7, -4.2, -1.7], "optB88-vdW": [0.1, 1.69, -5.1, -2.0, 0.2], "RPBE": [0.2, 1.74, -5.6, -2.4, -0.2], "bonds_at_the_saddle": "Si–C 2.76 Å", "log10_prefactor": 12.9}], "hfac*": [{"step": "hfac* → CF3CCHC(CF3)O* + O*", "rev-vdW-DF2": [-1.23, 0.22, 10.9, 11.3, 11.6], "r²SCAN+rVV10": [-1.44, 0.23, 10.7, 11.1, 11.5], "optB88-vdW": [-1.3, 0.18, 11.3, 11.6, 11.9], "RPBE": [-1.35, 0.21, 11.0, 11.4, 11.6], "bonds_at_the_saddle": "C–O 1.89 Å", "log10_prefactor": 13.2}, {"step": "hfac* → CF2C(O)CHC(CF3)O* + F*", "rev-vdW-DF2": [-1.74, 0.4, 9.0, 9.8, 10.4], "r²SCAN+rVV10": [-1.78, 0.28, 10.4, 10.9, 11.3], "optB88-vdW": [-1.8, 0.46, 8.4, 9.3, 10.0], "RPBE": [-1.77, 0.38, 9.3, 10.0, 10.6], "bonds_at_the_saddle": "C–F 1.66 Å", "log10_prefactor": 13.3}, {"step": "hfac* → CF3C(O)CC(CF3)O* + H*", "rev-vdW-DF2": [0.95, 2.13, -8.1, -4.3, -1.7], "r²SCAN+rVV10": [0.96, 2.1, -7.8, -4.1, -1.5], "optB88-vdW": [0.93, 2.2, -8.9, -5.0, -2.3], "RPBE": [0.8, 2.04, -7.2, -3.6, -1.1], "bonds_at_the_saddle": "C–H 1.75 Å", "log10_prefactor": 14.4}], "CH3*": [{"step": "CH3* → CH2* + H*", "values": "as above"}, {"step": "CH3* → CH3(g)", "rev-vdW-DF2": [2.27, 2.27, -7.6, -3.6, -0.8], "r²SCAN+rVV10": [2.11, 2.11, -5.8, -2.1, 0.4], "optB88-vdW": [2.3, 2.3, -7.8, -3.8, -1.0], "RPBE": [1.95, 1.95, -4.1, -0.8, 1.6], "log10_prefactor": 16.4}]}, "the_precursor_alone": {"gases_given_off_less_taken_up_per_nm2": {"Cu(hfac)(vtms)(g)": -1.3, "vtms(g)": 1.3, "H2(g)": 0.068, "C2H2(g)": 0.0089}, "left_on_each_nm2": {"F*": 7.2, "Al*": 3.2, "O*": 2.4, "CCCHCC*": 1.0, "CCCCC*": 0.16, "Al(hfac)*": 0.077}, "one_of_its_routes": "CuAl2(s) + Cu(hfac)(vtms)(g) → 2 CuAl(s) + vtms(g) + CCCHCC* + 6 F* + 2 O*", "steps": [{"step": "Cu(hfac)(vtms)(g) → Cu(hfac)(vtms)*", "values": "as above"}, {"step": "Cu(hfac)(vtms)* → Cu(vtms)* + hfac*, with no saddle by assumption", "values": "as above"}, {"step": "hfac* → CF3CCHC(CF3)O* + O*", "values": "as above"}, {"step": "CF3CCHC(CF3)O* → CF3CCHC(CF2)O* + F*", "rev-vdW-DF2": [-1.98, 0.35, 9.9, 10.5, 10.9], "r²SCAN+rVV10": [-1.88, 0.46, 8.7, 9.5, 10.1], "optB88-vdW": [-2.04, 0.4, 9.4, 10.1, 10.6], "RPBE": [-1.84, 0.37, 9.7, 10.3, 10.8], "bonds_at_the_saddle": "C–F 1.59 Å", "log10_prefactor": 13.6}, {"step": "CF3CCHC(CF2)O* → CF2CCHC(CF2)O* + F*", "rev-vdW-DF2": [-1.28, 0.3, 9.0, 9.6, 10.0], "r²SCAN+rVV10": [-1.03, 0.32, 8.8, 9.4, 9.9], "optB88-vdW": [-1.44, 0.28, 9.3, 9.8, 10.2], "RPBE": [-1.37, 0.33, 8.8, 9.4, 9.8], "bonds_at_the_saddle": "C–F 1.58 Å", "log10_prefactor": 12.3}, {"step": "CF2CCHC(CF2)O* → CFCCHC(CF2)O* + F*", "rev-vdW-DF2": [-1.93, 0.13, 11.1, 11.4, 11.5], "r²SCAN+rVV10": [-2.09, 0.16, 10.9, 11.1, 11.3], "optB88-vdW": [-2.04, 0.12, 11.2, 11.4, 11.6], "RPBE": [-1.94, 0.17, 10.7, 11.0, 11.3], "bonds_at_the_saddle": "C–F 1.56 Å", "log10_prefactor": 12.5}, {"step": "Cu(vtms)* → Cu* + vtms*", "values": "as above"}, {"step": "CFCCHC(CF2)O* → CF2CCHCCF* + O*", "rev-vdW-DF2": [-1.12, 1.16, 2.0, 4.1, 5.6], "r²SCAN+rVV10": [-1.19, 1.08, 2.9, 4.8, 6.2], "optB88-vdW": [-1.22, 1.09, 2.9, 4.8, 6.2], "RPBE": [-1.14, 1.11, 2.6, 4.6, 6.0], "bonds_at_the_saddle": "O–C 1.96 Å", "log10_prefactor": 14.4}, {"step": "vtms* → vtms(g)", "values": "as above"}, {"step": "CF2CCHCCF* → CCCHCCF2* + F*", "rev-vdW-DF2": [-1.98, 0.06, 11.7, 11.8, 11.9], "r²SCAN+rVV10": [-2.16, 0.0, 12.8, 12.7, 12.6], "optB88-vdW": [-2.02, 0.09, 11.4, 11.6, 11.7], "RPBE": [-1.79, 0.21, 10.1, 10.5, 10.7], "bonds_at_the_saddle": "F–C 1.41 Å", "log10_prefactor": 12.4}, {"step": "CCCHCCF2* → CCCHCCF* + F*", "rev-vdW-DF2": [-1.9, 0.27, 10.0, 10.5, 10.8], "r²SCAN+rVV10": [-1.97, 0.33, 9.4, 10.0, 10.4], "optB88-vdW": [-2.08, 0.25, 10.3, 10.7, 11.0], "RPBE": [-2.2, 0.32, 9.6, 10.1, 10.5], "bonds_at_the_saddle": "C–F 1.62 Å", "log10_prefactor": 12.9}, {"step": "CCCHCCF* → CCCHCC* + F*", "rev-vdW-DF2": [-1.38, 0.4, 9.0, 9.6, 10.1], "r²SCAN+rVV10": [-1.46, 0.5, 8.0, 8.8, 9.4], "optB88-vdW": [-1.45, 0.41, 8.8, 9.6, 10.1], "RPBE": [-1.42, 0.46, 8.3, 9.1, 9.7], "bonds_at_the_saddle": "C–F 1.57 Å", "log10_prefactor": 13.2}, {"step": "Cu* → Cu(s)", "values": "as above"}, {"step": "CuAl2(s) → CuAl(s) + Al*", "reaction_energy_eV": {"rev-vdW-DF2": 0.12, "r²SCAN+rVV10": 0.16, "optB88-vdW": 0.06, "RPBE": 0.08}}, {"step": "Cu(s) + Al* → CuAl(s)", "reaction_energy_eV": {"rev-vdW-DF2": -0.51, "r²SCAN+rVV10": -0.64, "optB88-vdW": -0.46, "RPBE": -0.46}}]}, "by_thermodynamics": {"about": "Each reactant's most favourable overall reaction by itself or with the film, whatever its rate, among the calculated solids and this network's gases, by rev-vdW-DF2's free energy at 300 °C.", "Cu(hfac)(vtms)": {"reaction": "49/3 CuAl2(s) + Cu(hfac)(vtms)(g) → 2/3 Al2O3(s) + 3 Al4C3(s) + 2 AlF3(s) + 52/3 CuAl(s) + SiC(s) + 13/2 H2(g)", "electronic energy, and free energy at 200, 300 and 400 °C with each gas at 1 bar, in eV": {"rev-vdW-DF2": [-26.06, -28.66, -28.89, -29.12], "r²SCAN+rVV10": [-29.19, -31.79, -32.02, -32.25], "optB88-vdW": [-29.01, -31.61, -31.84, -32.07], "RPBE": [-19.35, -21.95, -22.18, -22.41]}, "agreement": "The functionals agree on the sign at 300 °C, where they differ by up to 9.84 eV, or 34% of its mean size."}, "Al(CH3)3": {"reaction": "3 CuAl2(s) + Al(CH3)3(g) → Al4C3(s) + 3 CuAl(s) + 9/2 H2(g)", "electronic energy, and free energy at 200, 300 and 400 °C with each gas at 1 bar, in eV": {"rev-vdW-DF2": [-0.13, -2.18, -2.44, -2.7], "r²SCAN+rVV10": [-0.29, -2.34, -2.6, -2.87], "optB88-vdW": [-0.52, -2.57, -2.83, -3.1], "RPBE": [1.31, -0.74, -1.0, -1.27]}, "agreement": "The functionals agree on the sign at 300 °C, where they differ by up to 1.83 eV, or 83% of its mean size."}, "H2": "none"}, "decomposition_in_the_gas": {"method": "Single points in Gaussian bases in our DFT code, on PBE0-D3(BJ) structures, for the single steps that a search with the learned potential OrbMol-v2 found likeliest. Saddles have transition-state theory's rates, and bonds that break without one a ceiling, from rejoining at every collision. The rates are for 10 Pa of the vapour in 100 Pa of N2, and are forward ones alone, so less is lost where the products rejoin. Surfaces, chains and routes of several steps aren't counted, and can be far faster. Against 5 measured rates of silanes' and aluminium alkyls' eliminations at high pressure, the rates were off by a mean factor of 18.1 in ωB97M-V, 19.8 in PBE0-D3(BJ) and 86.0 in r²SCAN-D4. As free-energy barriers, in ωB97M-V, 8 differences between them of over 0.2 eV (0.68 on average) were 29% off, and 100% had the right sign. So ωB97M-V missed our pass mark (tenfold, with differences under 50% off and 85% right in sign). No transition metal's rate was checked, nor the slowing at low pressure. These rates aren't in the simulation.", "Cu(hfac)(vtms)": {"fastest_at_400_°C": "Cu(hfac)(vtms) → Cu(hfac) + vtms", "log10 of a ceiling on the calculated channels' forward rate per second at 200, 300 and 400 °C": {"ωB97M-V": [1.1, 4.4, 6.4], "PBE0-D3(BJ)": [-0.4, 3.1, 5.6], "r²SCAN-D4": [-4.1, 0.1, 3.0], "ωB97M(2)": [-2.0, 1.8, 4.5], "CCSD(T)": [-1.2, 2.4, 5.0]}}, "Al(CH3)3": {"fastest_at_400_°C": "Al(CH3)3 → Al(CH3)2 + CH3", "log10 of a ceiling on the calculated channels' forward rate per second at 200, 300 and 400 °C": {"ωB97M-V": [-21.6, -14.8, -9.9], "PBE0-D3(BJ)": [-18.9, -12.6, -8.1], "r²SCAN-D4": [-17.6, -11.4, -7.1], "ωB97M(2)": [-21.1, -14.3, -9.6], "CCSD(T)": [-20.3, -13.7, -9.0]}}, "H2": {"fastest_at_400_°C": "H2 → 2 H", "log10 of a ceiling on the calculated channels' forward rate per second at 200, 300 and 400 °C": {"ωB97M-V": [-39.8, -31.6, -25.8], "PBE0-D3(BJ)": [-38.0, -30.1, -24.5], "r²SCAN-D4": [-39.4, -31.3, -25.6], "ωB97M(2)": [-39.8, -31.6, -25.8], "CCSD(T)": [-40.2, -31.9, -26.1]}}}}, "simulated_growth": {"about": "Simulated every 25 °C. Growth is the metal's atoms a nm² in the last cycle, and counts from 0.15. It's unlimited, as in chemical vapour deposition, if it's over 30 or if a dose of the precursor by itself still deposits over a quarter as much after 200 to 1,900 s of it, on the shared steps, which lack any traps or routes that this cycle's add. That deposit may then still be changing, by tenfold or more. What one reactant deposits otherwise is named at about that share, and etching is a net loss of the metal. Such rates assume an endless supply of gas. Self-limited growth needn't be saturated, since the cycle may clear the residues that stop a reactant by itself. A window is where growth is self-limited, the metal's share of the deposit is within 9 at.% of the film's, the precursor doesn't go on depositing with its residues, and no foreign solid is named. One is named only if it's favoured at the end of every dose (in unlimited growth, of the precursor's), among the elements and the incomplete set of compounds, nearly all binary, that were calculated. The face also has to hold over one atom a nm² of each of its foreign elements, even if only in whole ligands, so a solid may be favoured within a window too. Of several, the one that gains most for each of its atoms is named, though another may be more stable. All four functionals put every checked deposition from a halide, a carbonyl or RuO4 too far uphill, by about half of its enthalpy's mean size, so a lack of growth, or etching, may be false even where they agree.", "doubt": "The precursor's carbon has no sink in the model's main runs, so any that stays shuts the face, and limits the growth by assumption. A lack of deposition by the precursor alone, or a window's upper end, is therefore no sign that it's stable. In the other limit, if its carbon can also become graphite with no barrier, which may be too easy, the precursor alone still stops up to 650 °C in rev-vdW-DF2. Other residues, or fragments that don't reach bare C, can still shut the face, so that is no sign of stability either. Near or below the simulated amounts of F*, DFT's layers rebuild the face or react, so their saturation is unsure, and a real face may go on reacting.", "rev-vdW-DF2": {"outcomes": {"50 °C": "no growth of CuAl2, with solid Al2O3 favoured", "75 to 325 °C": "no growth of CuAl2, with solid C favoured", "350 °C": "no growth of CuAl2, with solid C favoured; the co-reactant by itself, from the clean face, goes on depositing its own metal", "375 °C": "the cycles deposit an excess of the co-reactant's metal, with solid C favoured", "400 to 475 °C": "the cycles deposit an excess of the co-reactant's metal, with solid Al2O3 favoured", "500 to 625 °C": "the cycles deposit an excess of the co-reactant's metal, with solid Al2O3 favoured; the co-reactant by itself, from the clean face, goes on depositing its own metal", "650 °C": "the cycles deposit an excess of the co-reactant's metal, off the film's composition, with solid Al2O3 favoured; the co-reactant by itself, from the clean face, goes on depositing its own metal"}, "°C": [100, 150, 200, 250, 300, 350], "Cu in a cycle": [0, 0, 0, 0, 0.0076], "Al in a cycle": [0, 0, 0, 0, 0.025, 0.34, 3.6], "Cu from the precursor alone, with no sink for its carbon": [0, 0, 0, 0, 0, 0, 0], "Cu from the precursor alone, if its residues can form solids, and its carbon graphite, with no barrier": [0, 0, 0, 0, 0, 0, 0], "atoms from Al(CH3)3 alone, in one dose after a long exposure of the clean face": [0, 0, 0, 0, -0.013, 0.2, 0.015], "still_changing_in_the_last_cycle": "150, 325 and 475 to 500 °C", "C left in broken ligands by its first dose": [7.3, 7.3, 5.8, 5.8, 6.0, 6.4, 5.9], "at_350_°C_where_the_cycles_give_no_growth": {"left_on_each_nm2": {"Al*": 11, "F*": 9.8, "O*": 3.5, "Al(hfac)(CH3)*": 0.54}, "most_limiting_step": "Al(hfac)(CH3)2* → Al(hfac)(CH3)2(g), in the dose and purge of Al(CH3)3. Its barrier on the bare face is 2.50 eV. Made ten times faster both ways, it raises the growth a few cycles later from 0.044 to 0.088, the most of 12 tried that pile up no residue. Over the last 20 of 200 more cycles the mean growth is 0.084 with that haste, and 0.043 without."}}, "r²SCAN+rVV10": {"°C": [100, 150, 200, 250, 300, 350], "Cu in a cycle": [0, 0, 0.0085, 0.021, 0.043, 0.037], "Al in a cycle": [0, 0, 0, 0.03, 0.74, 8.7, 69], "Cu from the precursor alone, with no sink for its carbon": [0, 0, 0, 0, 0, 0, 0], "Cu from the precursor alone, if its residues can form solids, and its carbon graphite, with no barrier": [0, 0, 0, 0, 0, 0, 0], "atoms from Al(CH3)3 alone, in one dose after a long exposure of the clean face": [0, 0, 0, 0.038, 0.74, 8.7, 1.2], "still_changing_in_the_last_cycle": "175, 300, 475 and 525 to 550 °C", "C left in broken ligands by its first dose": [7.5, 5.8, 5.8, 5.9, 6.2, 6.1, 6.0], "at_300_°C_where_the_cycles_give_no_growth": {"left_on_each_nm2": {"F*": 9.9, "Al*": 7.3, "O*": 3.4, "Al(hfac)(CH3)*": 1.5}, "most_limiting_step": "None was confirmed. Making Cu(hfac)(vtms)* → Cu(vtms)* + hfac* ten times faster both ways raises the growth a few cycles later from 0.04 to 0.1, the most of 8 tried that pile up no residue, but that gain fades. Over the last 20 of 200 more cycles the mean growth is 0.029 with that haste, and 0.02 without. No other step was followed so long."}}, "optB88-vdW": {"outcomes": {"50 °C": "no growth of CuAl2, with solid Al2O3 favoured", "75 to 325 °C": "no growth of CuAl2, with solid C favoured", "350 to 375 °C": "no growth of CuAl2, with solid C favoured; the co-reactant by itself, from the clean face, goes on depositing its own metal", "400 to 425 °C": "the cycles deposit an excess of the co-reactant's metal, with solid C favoured; the co-reactant by itself, from the clean face, goes on depositing its own metal", "450 to 650 °C": "the cycles deposit an excess of the co-reactant's metal, with solid Al2O3 favoured; the co-reactant by itself, from the clean face, goes on depositing its own metal"}, "°C": [100, 150, 200, 250, 300, 350], "Cu in a cycle": [0, 0, 0, 0, 0, 0, 0.0061], "Al in a cycle": [-0.0095, 0, 0, -0.0086, 0.006, 0.27, 2.8], "Cu from the precursor alone, with no sink for its carbon": [0, 0, 0, 0, 0, 0, 0], "Cu from the precursor alone, if its residues can form solids, and its carbon graphite, with no barrier": [0, 0, 0, 0, 0, 0, 0], "atoms from Al(CH3)3 alone, in one dose after a long exposure of the clean face": [0, 0, 0, 0, 0, 0.3, 2.5], "still_changing_in_the_last_cycle": "325 and 500 to 575 °C", "where_the_film_loses_almost_only_Al,_which_can't_last": "100 and 225 °C", "C left in broken ligands by its first dose": [7.3, 5.8, 5.8, 5.9, 6.3, 6.1, 5.9], "at_375_°C_where_the_cycles_give_no_growth": {"left_on_each_nm2": {"Al*": 12, "F*": 9.9, "O*": 3.4, "Al(hfac)(CH3)*": 0.8}, "most_limiting_step": "Al(hfac)(CH3)2* → Al(hfac)(CH3)2(g), in the dose and purge of Al(CH3)3. Its barrier on the bare face is 2.75 eV. Made ten times faster both ways, it raises the growth a few cycles later from 0.0046 to 0.0094, the most of 27 tried that pile up no residue. Over the last 20 of 200 more cycles the mean growth is 0.013 with that haste, and 0.0046 without."}}, "RPBE": {"outcomes": {"50 to 275 °C": "no growth of CuAl2, with solid C favoured", "300 °C": "no growth of CuAl2, with solid C favoured; the co-reactant by itself, from the clean face, goes on depositing its own metal", "325 °C": "no growth of CuAl2, with solid Al2O3 favoured; the co-reactant by itself, from the clean face, goes on depositing its own metal", "350 to 650 °C": "the cycles deposit an excess of the co-reactant's metal, with solid Al2O3 favoured; the co-reactant by itself, from the clean face, goes on depositing its own metal"}, "°C": [100, 150, 200, 250, 300, 350], "Cu in a cycle": [0, 0, 0, 0, 0, 0, 0.011], "Al in a cycle": [0, 0, -0.011, 0, 0.25, 1.6, 2.2], "Cu from the precursor alone, with no sink for its carbon": [0, 0, 0, 0, 0, 0, 0], "Cu from the precursor alone, if its residues can form solids, and its carbon graphite, with no barrier": [0, 0, 0, 0, 0, 0, 0], "atoms from Al(CH3)3 alone, in one dose after a long exposure of the clean face": [0, 0, 0, 0.011, 0.26, 1.5, 2.1], "still_changing_in_the_last_cycle": "275 and 425 to 450 °C", "where_the_film_loses_almost_only_Al,_which_can't_last": "225 °C", "C left in broken ligands by its first dose": [7.0, 5.7, 5.7, 5.5, 5.5, 5.5, 5.4], "at_325_°C_where_the_cycles_give_no_growth": {"left_on_each_nm2": {"Al*": 10, "F*": 7.5, "O*": 2.7, "CH*": 0.78}, "most_limiting_step": "The face is still slowly filling with F and O, of which the doses remove less than they bring."}}, "rev-vdW-DF2, if every adsorbate crowds every other": {"50 °C": "no growth of CuAl2, with solid Al2O3 favoured", "75 to 300 °C": "no growth of CuAl2, with solid C favoured", "325 °C": "no growth of CuAl2, with solid Al2O3 favoured", "350 to 625 °C": "no growth of CuAl2, with solid Al2O3 favoured; the co-reactant by itself, from the clean face, goes on depositing its own metal", "650 °C": "growth, off the film's composition, with solid Al2O3 favoured; the co-reactant by itself, from the clean face, goes on depositing its own metal"}}, "one_simulated_cycle": {"about": "Only the largest amounts are given.", "doses": [{"dose": "Cu(hfac)(vtms)", "left_after_its_purge": {"Al*": 11, "F*": 8.3, "O*": 4.7, "Al(hfac)(CH3)*": 0.12}, "change_in_solids": {"Al(s)": -0.13, "CuAl2(s)": 0.036}}, {"dose": "Al(CH3)3", "gases_given_off_less_taken_up": {"CH3(g)": 11, "Al(CH3)3(g)": -3.7, "AlH(CH3)2(g)": 0.058}, "left_after_its_purge": {"Al*": 11, "F*": 8.3, "O*": 4.7, "Al(hfac)(CH3)*": 0.13}, "change_in_solids": {"Al(s)": 3.6}}, {"dose": "H2", "gases_given_off_less_taken_up": {"HF(g)": 0.054, "H2(g)": -0.053, "C2H2(g)": 0.022}, "left_after_its_purge": {"Al*": 11, "F*": 8.2, "O*": 4.7, "Al(hfac)(CH3)*": 0.12}, "change_in_solids": {}}], "atoms_still_piling_up_in_each_cycle": {"O": 0.013}}, "simulated_window_up_to_400_°C": {"rev-vdW-DF2": "none", "r²SCAN+rVV10": "none", "optB88-vdW": "none", "RPBE": "none", "agreement": "No functional has one.", "rev-vdW-DF2, if every adsorbate crowds every other": "none"}}